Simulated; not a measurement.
{"formula": "Zr2Pd2P3", "space_group": "C2/m", "property": "electric field gradients and quadrupole couplings", "method": {"name": "r²SCAN", "program": "dft", "known_error": "In our tests on 74 crystals, 83 quadrupole couplings of various elements lay typically 10% from the measured ones, and within 25% four times in five, though small ones can be far off."}, "notes": ["The gradients are for atoms at rest. Vzz is the tensor's principal value of largest size. A coupling is the size of eQVzz/h, for the isotope's tabulated quadrupole moment Q (Stone, IAEA, INDC(NDS)-0833, 2021). A site's number counts its element's sites in the structure's order."], "caution": "Some of these results are doubtful; see the notes after them.", "values": {"sites": {"Zr1": {"Vzz_1e21_V_per_m2": -5.91, "asymmetry": 0.57, "Vzz_axis": "at 68° to its shortest bond (to P)", "isotope": "91Zr", "quadrupole_coupling_size_MHz": 25.1, "highest_NQR_line_MHz": 7.14}, "Zr2": {"Vzz_1e21_V_per_m2": -5.01, "asymmetry": 0.79, "Vzz_axis": "towards a neighbouring P", "isotope": "91Zr", "quadrupole_coupling_size_MHz": 21.3, "highest_NQR_line_MHz": 5.84}, "Pd1": {"Vzz_1e21_V_per_m2": null}, "Pd2": {"Vzz_1e21_V_per_m2": null}, "P1": {"Vzz_1e21_V_per_m2": 2.26, "asymmetry": 0.23}, "P2": {"Vzz_1e21_V_per_m2": -1.36, "asymmetry": 0.47}, "P3": {"Vzz_1e21_V_per_m2": 6.81, "asymmetry": 0.08}}}, "structure": {"cell": {"a": 13.918, "b": 3.786, "c": 10.737, "beta": 123.82}, "sites": [["Zr", "4i", 0.1081, 0, 0.4539], ["Zr", "4i", 0.2405, 0, 0.8448], ["Pd", "4i", 0.0905, 0, 0.1661], ["Pd", "4i", 0.4469, 0, 0.1953], ["P", "4i", 0.1248, 0, 0.974], ["P", "4i", 0.3277, 0, 0.6723], ["P", "4i", 0.4121, 0, 0.3821]], "relaxed_in": "r²SCAN", "starting_structure": "a calculated one from the Alexandria database"}, "ground_state": {"method": "r²SCAN", "program": "dft", "energy_above_hull_meV_per_atom": 38, "magnetic_order": "none"}, "notes_on_the_results": {"notes": ["In 10²¹ V/m², Vzz comes out as −2.15 (asymmetry 0.83) at Pd1 and +2.96 (asymmetry 0.74) at Pd2. That isn't given as a value, since it's what is left of large parts that cancel, on which our codes have disagreed.", "At P1, P2 and P3, a coarser mesh of k-points may change the gradient by up to a quarter, or by 0.04 × 10²¹ V/m² where it is small.", "Where the asymmetry is near 1, Vzz's sign and axis say little."]}, "run_times": {"this_property": ["r²SCAN single point with electric field gradients, 2 runs (14 atoms): 14 s (432 k-points) and 26 s (864 k-points) on 16 vCPUs (AMD EPYC)."]}}